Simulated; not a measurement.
{"formula": "Cu2HgSiSe3S", "space_group": "Cm", "property": "surface energy and band edges", "of": {"face": "(1 1 0)", "terminations": ["half a plane of Hg, with Se at 0.76 Å beneath it as cut", "half a plane of Hg, with Se at 0.72 Å beneath it as cut"]}, "method": {"name": "r²SCAN on a slab, with HSE06 for the band edges that are marked so", "program": "dft", "known_error": "In our tests on ten faces, ionisation energies were on average 0.4 eV off in HSE06 and 0.8 in r²SCAN, and up to 1.1 and 1.7 too low (MgO), and seven faces' affinities 0.3 and 0.4 eV off on average, and up to 0.9 and 1.2; the surface energy is untested."}, "notes": ["The cut leaves half of one plane on each side, and a face that ends in a whole plane can have very different values.", "The cut breaks 5.8 Cu–Se (2.42 to 2.44 Å), 4.4 Hg–Se (2.66 to 2.68 Å) and 1.5 Hg–S (2.65 Å) bonds per nm², for the two new faces together.", "The slab's two sides differ, so its energy and stress are their means, and any pair of numbers is in the order of the terminations.", "The slab is bare and stoichiometric. A learned potential (PET-OMat) chose its cut and starting positions, from which r²SCAN relaxed it, with its middle held. A reconstruction may have been missed.", "The values leave out spin–orbit coupling.", "The remaining notes are on the crystal's structure and ground state.", "r²SCAN puts Cu's and Ag's filled d levels too high, so such a compound's gap is typically 0.6 to 1.1 eV too narrow, and can close."], "caution": "Some of these results are doubtful; see the notes after them.", "structure": {"cell": {"a": 8.026, "b": 8.051, "c": 6.669, "beta": 126.51}, "sites": [["Cu", "4b", 0, 0.2351, 0], ["Hg", "2a", 0.501, 0, 0.4883], ["Si", "2a", 1.0006, 0, 0.4774], ["Se", "2a", 0.6435, 0, 0.2122], ["Se", "4b", 0.1289, 0.2204, 0.7511], ["S", "2a", 0.0912, 0, 0.2314]], "relaxed_in": "r²SCAN", "starting_structure": "a calculated one from the Open Quantum Materials Database", "slab": {"atoms": 64, "thickness_A": 20.1, "surface_cell": {"a": 6.67, "b": 10.49, "gamma": 100.4}}}, "values": {"mean_surface_energy_J_per_m2": 0.38, "ionisation_energy_eV": [4.74, 4.98], "electron_affinity_eV": [4.38, 4.61], "ionisation_energy_hse06_eV": [5.23, 5.51], "electron_affinity_hse06_eV": [4.15, 4.43], "mean_tensile_surface_stress_averaged_over_directions_N_per_m": 0.0, "outer_atoms_move_out_from_slab_middle_A": [{"Hg": -1.04}, {"Hg": -0.99}]}, "ground_state": {"method": "r²SCAN", "program": "dft", "energy_above_hull_meV_per_atom": 11, "magnetic_order": "none"}, "notes_on_the_results": {"notes": ["Relaxing moves Hg atoms by up to 1.2 Å, so the values are of a face that has rearranged, and may no longer end as it was cut.", "Another cut of this face, which the learned potential puts about as low or lower, wasn't calculated to the end or failed a check."]}, "run_times": {"this_property": ["The learned potential PET-OMat, first guess at the structure, which DFT may not use (8 atoms): 11 s on 4 vCPUs (AMD EPYC).", "The learned potential PET-OMat, screening and relaxations of candidate slabs, 4 runs (at most 128 atoms): from 55 s (1 face) to 3.0 min (13 faces) on 16 vCPUs, summing to 5.9 min.", "r²SCAN single point, 23 runs: from 22 s (16 atoms, 105 k-points) to 6.1 min (64 atoms, 54 k-points, cell with vacuum) on 16 vCPUs (AMD EPYC), summing to 41 min.", "r²SCAN single point, 5 runs: from 21 s (8 atoms, 175 k-points) to 54 s (24 atoms, 9 k-points, cell with vacuum) on 4 vCPUs (AMD EPYC), summing to 2.8 min.", "r²SCAN relaxation in a fixed cell, 6 runs (cell with vacuum): from 40 s (24 atoms, 16 k-points, 5 steps) to 3.2 min (64 atoms, 12 k-points, 6 steps) on 16 vCPUs (AMD EPYC), summing to 12 min.", "r²SCAN single point with band energies, 3 runs (cell with vacuum): from 95 s (40 atoms, 25 k-points, bands at 20 k-points) to 3.5 min (64 atoms, 15 k-points, bands at 17 k-points) on 16 vCPUs (AMD EPYC), summing to 8.7 min.", "r²SCAN single point with band energies, 2 runs (8 atoms, bands at 1 k-point): 15 s (100 k-points) and 21 s (5×5×5 k-mesh) on 4 vCPUs (AMD EPYC).", "HSE06 single point with band energies (8 atoms, 100 k-points, bands at 3 k-points): 53 s on 16 vCPUs (AMD EPYC).", "HSE06 single point, 3 runs (cell with vacuum): from 8.7 min (24 atoms, 9 k-points) to 2.2 h (48 atoms, 6 k-points) on 16 vCPUs (AMD EPYC), summing to 4.2 h.", "Together these used 86 vCPU-hours.", "These runs were for 6 cuts of its faces together."]}}